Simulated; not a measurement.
{"formula": "NaY(PO4)F", "space_group": "C2/m", "property": "orbital make-up of the electronic states", "method": {"name": "r²SCAN, with Löwdin's projections of the states", "program": "our DFT code", "known_error": "In our tests on 61 crystals, our DFT code and VASP agreed within 0.05 eV on a centre and 1 point on a share nine times in ten, but another choice of orbitals often changes a share by 10 to 60% of itself, and typically moves a centre by 0.1 eV, or by 0.3 for an early metal's d and 0.7 for a metal's p."}, "notes": ["Our DFT code projects the states on free atoms' orbitals, made orthogonal by Löwdin's method, and our own script averages over energy, so counts and shares are approximate.", "A shell's centre is the mean energy of the middle 80% of its filled states, over all its element's atoms, and its marks are the means around their 10% and 90% points. Its count includes its share of the bonds, so a formally empty shell has one too.", "What a shell has below the lowest energy that is counted, as in the 2s bands of N, O and F, is left out, so its count can be short.", "Energies are from the valence-band top, and states are counted down to −12 eV. A shell may have gaps between its marks, so its centre is a mean and needn't be a level. Weight in a distant band can pull a mark far out, and the centre too.", "The shares of the highest filled and the lowest empty state are means over any states that are degenerate with them. Those within 0.3 eV can differ, since a flatter band nearby can outweigh that state.", "The d shell of Y is wide enough to take in part of the neighbours' states, so its weight in the filled states can be too high.", "The remaining notes are on the crystal's structure and ground state.", "The gap in r²SCAN is typically 20 to 30% too narrow, by our tests."], "caution": "Some of these results are doubtful; see the notes after them.", "values": {"filled_shells": {"Y 4d": {"electrons_per_atom": 1.1, "centre_eV": -3.35, "lower_mark_eV": -5.8, "upper_mark_eV": -0.9}, "P 3p": {"electrons_per_atom": 1.0, "centre_eV": -4.73, "lower_mark_eV": -5.3, "upper_mark_eV": -2.7}, "O 2p": {"electrons_per_atom": 5.0, "centre_eV": -2.34, "lower_mark_eV": -5.5, "upper_mark_eV": -0.3}, "F 2p": {"electrons_per_atom": 5.6, "centre_eV": -2.94, "lower_mark_eV": -3.8, "upper_mark_eV": -1.9}}, "shares_within_0.3_eV_of_the_valence_band_top_percent": {"O 2p": 97, "F 2p": 1, "Y 4d": 1, "the rest": 1}, "shares_within_0.3_eV_of_the_conduction_band_bottom_percent": {"O 2p": 3, "Y 4d": 1, "P 3p": 1, "the rest": 95}, "shares_of_the_highest_filled_state_percent": {"O 2p": 97, "F 2p": 1, "the rest": 1}, "shares_of_the_lowest_empty_state_percent": {"O 2p": 1, "Y 4d": 1, "P 3p": 1, "the rest": 97}}, "structure": {"cell": {"a": 8.916, "b": 6.936, "c": 6.472, "beta": 105.99}, "sites": [["Na", "4g", 0, 0.205, 0], ["Y", "4i", 0.2172, 0, 0.6175], ["P", "4i", 0.346, 0, 0.2233], ["O", "4i", 0.2411, 0, 0.992], ["O", "4i", 0.4821, 0, 0.7744], ["O", "8j", 0.1938, 0.3243, 0.6544], ["F", "4i", 0.0192, 0, 0.3096]], "relaxed_in": "r²SCAN", "starting_structure": "a calculated one from the Materials Project"}, "ground_state": {"method": "r²SCAN", "program": "our DFT code", "energy_above_hull_meV_per_atom": 2, "magnetic_order": "none"}, "notes_on_the_results": {"notes": ["The rest of the states lies in shells that aren't named, such as most elements' outer s, or in no orbital, as between the atoms. At the conduction-band bottom it is so large that the named shells are a poor description. Most metals' empty p shells aren't projected on, so their neighbours' counts and shares take in part of that weight."]}, "run_times": {"this_property": ["Our DFT code, r²SCAN single point with density of states (16 atoms, 100 k-points, 1,089-point k-mesh for the density of states): 23 s on 16 vCPUs (AMD EPYC)."]}}